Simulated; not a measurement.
{"material": "amorphous Fe₅₇B₂₀P₁₃Co₁₀", "nominal_atomic_percent": {"B": 20.0, "Co": 10.0, "Fe": 57.0, "P": 13.0}, "how_its_cells_were_made": "The learned potential PET-OMat-S 1.0 cooled 4 melts of about 100 atoms (starting temperature 2500 to 2700 K) at 68 to 74 K/ps, with its pressure corrected to DFT's, to 45% of their starting temperature, and then to 300 K in a few ps. VASP, in r²SCAN at one k-point, with collinear spin from a ferromagnetic start, then relaxed each glass's atoms and volume at 0 K. So fast a quench leaves more disorder than a real glass has, and the composition may really crystallise or unmix.", "cell": "Number 4 of 4. One cell's values scatter about the glass's.", "atoms_in_the_cell": {"B": 21, "Co": 10, "Fe": 58, "P": 13}, "structure": {"method": "A learned potential's quench, relaxed in r²SCAN by VASP.", "cubic_cell_side_angstrom": 10.186, "positions_angstrom": {"B": [[0.9, 5.87, 7.0], [0.36, 10.11, 7.76], [1.0, 9.65, 2.79], [9.72, 8.65, 0.1], [3.31, 2.58, 6.21], [3.97, 10.08, 5.16], [3.08, 1.4, 4.94], [2.78, 5.24, 4.21], [8.52, 1.09, 1.87], [5.95, 5.53, 8.78], [3.9, 8.66, 1.89], [3.15, 7.09, 1.95], [3.46, 6.78, 3.78], [2.15, 6.22, 0.74], [5.88, 0.06, 5.07], [6.35, 0.88, 6.8], [2.48, 3.07, 7.64], [2.47, 6.6, 7.05], [9.88, 0.17, 9.31], [6.49, 5.47, 0.3], [2.7, 8.16, 7.97]], "Co": [[9.96, 0.16, 5.99], [6.76, 7.55, 8.03], [3.53, 5.16, 2.36], [6.43, 1.65, 1.2], [2.62, 8.53, 3.34], [1.36, 9.14, 9.21], [7.56, 5.99, 2.18], [10.09, 4.71, 5.5], [1.33, 6.28, 2.76], [0.13, 8.33, 4.12]], "Fe": [[1.56, 6.62, 5.11], [3.28, 8.14, 5.81], [5.67, 3.5, 9.76], [4.4, 6.77, 7.93], [7.69, 4.63, 4.61], [8.12, 0.01, 0.19], [3.71, 3.34, 4.16], [4.47, 4.21, 7.65], [2.29, 4.46, 6.11], [8.14, 5.77, 8.92], [9.05, 6.73, 6.63], [7.0, 0.07, 3.16], [2.86, 0.07, 1.03], [5.08, 1.81, 5.48], [5.69, 5.96, 3.84], [7.47, 9.3, 6.51], [4.3, 0.53, 3.15], [6.6, 5.46, 6.79], [1.56, 4.36, 0.93], [7.64, 7.45, 4.56], [1.41, 1.49, 8.66], [0.3, 0.33, 1.08], [1.23, 2.26, 5.73], [6.41, 10.05, 8.79], [9.55, 4.7, 2.71], [4.14, 5.87, 5.65], [3.81, 9.74, 8.97], [0.59, 6.84, 9.02], [7.63, 7.71, 0.22], [0.86, 8.24, 6.78], [5.8, 4.29, 2.01], [1.73, 10.06, 4.77], [8.98, 8.93, 2.15], [9.66, 2.26, 9.86], [9.68, 6.51, 0.96], [5.48, 9.5, 1.06], [9.7, 0.74, 3.56], [3.16, 3.01, 9.56], [4.43, 1.69, 7.88], [5.03, 9.47, 6.83], [2.47, 0.03, 7.0], [6.75, 2.85, 7.31], [8.54, 1.06, 7.79], [10.05, 2.59, 1.97], [7.96, 3.94, 0.82], [1.26, 8.17, 1.28], [3.26, 7.68, 10.03], [1.98, 1.44, 2.99], [1.5, 3.87, 3.46], [2.33, 5.18, 8.63], [8.97, 8.67, 8.29], [3.86, 2.78, 1.72], [7.84, 2.66, 3.01], [5.24, 6.96, 1.47], [5.08, 8.52, 4.1], [0.42, 3.93, 7.92], [7.7, 1.44, 5.28], [4.22, 5.31, 0.03]], "P": [[5.86, 7.46, 5.99], [5.63, 4.03, 5.41], [8.52, 4.27, 6.96], [5.43, 7.99, 9.62], [9.82, 4.56, 9.94], [8.53, 9.45, 4.63], [6.79, 8.08, 2.53], [9.65, 2.9, 4.31], [9.49, 6.32, 4.11], [4.65, 1.28, 0.0], [7.47, 2.18, 9.49], [1.7, 2.1, 0.8], [5.7, 2.31, 3.27]]}}, "density": {"method": "The volume that VASP's r²SCAN gave after the learned potential's quench.", "known_error": "Against 31 measured amorphous metals it was 3% high on average, and its root-mean-square error in a change was 9%.", "g_per_cm3": 7.0}}